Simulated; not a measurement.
{"formula": "C8H10CdCl2N4", "space_group": "Pc", "property": "band gap under pressure", "method": {"name": "r²SCAN+rVV10, from cells of slightly less and more volume with the shape and atoms relaxed, at 0 K", "program": "dft", "known_error": "In our tests of r²SCAN on nine mostly stiff crystals without moments, the gap's dE/d ln V was on average 1.0 eV from the measured one and its dE/dP 7 meV per GPa, though a soft crystal's error per GPa can be many times that."}, "notes": ["Its molecules, chains or layers are only weakly bound to one another, so the modulus, and any slope per GPa, is rough.", "The remaining notes are on the crystal's structure and ground state.", "The gap in r²SCAN+rVV10 is typically 20 to 30% too narrow, by our tests."], "caution": "The crystal's structure or ground state is in some doubt; see the notes after the results.", "structure": {"cell": {"a": 8.239, "b": 5.765, "c": 12.802, "beta": 112.96}, "sites": [["Cd", "2a", -0.0042, 0.0035, -0.0039], ["C", "2a", 0.0728, 0.4614, 0.8681], ["C", "2a", 0.1992, 0.2331, 0.2818], ["C", "2a", 0.3087, 0.2602, 0.9583], ["C", "2a", 0.3587, 0.4459, 0.9116], ["C", "2a", 0.6065, 0.4206, 0.2337], ["C", "2a", 0.6656, 0.2342, 0.3043], ["C", "2a", 0.7518, 0.2495, 0.6778], ["C", "2a", 0.8937, 0.4478, 0.3264], ["N", "2a", 0.1307, 0.2703, 0.9305], ["N", "2a", 0.2091, 0.4295, 0.355], ["N", "2a", 0.7511, 0.4465, 0.7485], ["N", "2a", 0.8444, 0.252, 0.3614], ["H", "2a", 0.0672, 0.1601, 0.2513], ["H", "2a", 0.2259, 0.2931, 0.2093], ["H", "2a", 0.2946, 0.1013, 0.328], ["H", "2a", 0.3886, 0.1229, 0.0105], ["H", "2a", 0.4849, 0.4952, 0.9118], ["H", "2a", 0.4774, 0.4722, 0.175], ["H", "2a", 0.5932, 0.0895, 0.3181], ["H", "2a", 0.6275, 0.157, 0.6542], ["H", "2a", 0.7675, 0.3123, 0.6019], ["H", "2a", 0.8596, 0.1334, 0.7243], ["Cl", "2a", 0.239, 0.2146, 0.6327], ["Cl", "2a", 0.7688, 0.2193, 0.031]], "relaxed_in": "r²SCAN+rVV10", "starting_structure": "a measured one from the Crystallography Open Database"}, "values": {"gap_slope_with_pressure_meV_per_GPa": -337, "gap_slope_with_log_volume_eV": 4.41, "least_direct_gap_slope_with_log_volume_eV": 4.41, "hydrostatic_bulk_modulus_GPa": 13.1}, "ground_state": {"method": "r²SCAN+rVV10", "program": "dft", "energy_above_hull_meV_per_atom": 193, "band_gap_eV": 4.09, "magnetic_order": "none"}, "notes_on_the_results": {"notes": ["With 2% less and more volume (steps of 0.02 in ln V), and the shape and atoms relaxed, the pressure changes by +0.28 and −0.24 GPa, which is a bulk modulus of 13.1 GPa. Each 1% of volume changes a by 0.32%, b by −0.20% and c by 1.00%, and the angles too.", "The r²SCAN+rVV10 gap changes by −88 meV when squeezed and by +88 meV when stretched, so dE/d ln V is 4.41 eV and dE/dP is −337.4 meV per GPa.", "The gap stays direct, so the least direct gap has nearly the same slope.", "The remaining notes are on the crystal's structure and ground state.", "The crystal's relaxation moved far from the starting structure.", "Its volume ends 6% smaller and its cell's c ends 16% shorter than in the measured structure from which it began. The calculation leaves out thermal and zero-point expansion."]}, "run_times": {"this_property": ["r²SCAN+rVV10 relaxation in a fixed cell, 9 runs (50 atoms, 80 k-points): from 31 s (1 step) to 2.2 min (9 steps) on 16 vCPUs (AMD EPYC), summing to 12 min.", "r²SCAN+rVV10 single point with band energies, 3 runs (50 atoms, 18 k-points, bands at 33 k-points): 17 to 23 s each on 16 vCPUs (AMD EPYC), summing to 62 s.", "Together these used 3.4 vCPU-hours."]}}